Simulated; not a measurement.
{"formula": "Zr4AuSnC2", "space_group": "P-6m2", "property": "plasma frequency and Fermi velocity", "method": {"name": "r²SCAN", "program": "The DFT code and BoltzTraP2 26.3.1", "known_error": "In our tests on 28 metals, its plasma frequencies missed the measured ones by 13% in the median and were mostly too high, most of all in the magnets Fe and FeSn, at 1.7 and 2.6 times the measured."}, "notes": ["BoltzTraP2 interpolated the bands from 300 irreducible k-points. The sums over the Fermi surface are at 300 K, without spin–orbit coupling. The plasma frequency is Drude's, unscreened. All electrons are taken to have one mean free path λ, which isn't calculated. Correlations that make electrons heavier are left out.", "These are the figures of the magnetic order that is given, and can change much with that order."], "caution": "The crystal's structure or ground state is in some doubt; see the notes after the results.", "values": {"plasma_frequency_eV": 3.61, "rms_fermi_velocity_1e5_m_per_s": 3.84, "resistivity_times_mean_free_path_1e-16_ohm_m2": 17.1, "lowest_plasma_frequency_eV": 2.42, "highest_plasma_frequency_eV": 4.07, "resistivity_times_mean_free_path_along_best_axis_1e-16_ohm_m2": 14.1, "resistivity_times_mean_free_path_along_worst_axis_1e-16_ohm_m2": 30.3, "spin_polarisation_of_current_percent": -2}, "structure": {"cell": {"a": 3.358, "c": 14.385}, "sites": [["Zr", "2g", 0, 0, 0.3314], ["Zr", "2h", "1/3", "2/3", 0.1554], ["Au", "1a", 0, 0, 0], ["Sn", "1d", "1/3", "2/3", 0.5], ["C", "2i", "2/3", "1/3", 0.2443]], "relaxed_in": "r²SCAN", "starting_structure": "a calculated one from the Open Quantum Materials Database"}, "ground_state": {"method": "r²SCAN", "program": "dft", "energy_above_hull_meV_per_atom": 44, "magnetic_order": "ferromagnetic", "kind_of_order_is_decided_in_this_method": false}, "notes_on_the_results": {"notes": ["The plasma frequency is 4.07 eV in the ab plane and 2.42 along c, with a root mean square of 3.61.", "The resistivity times λ is 14.1 × 10⁻¹⁶ Ω m² in the ab plane and 30.3 along c, with a harmonic mean of 17.1.", "The mean plasma frequency is 2.53 eV for the majority spin and 2.57 eV for the minority spin, which add in squares. In these sums the two spins have 0.28 and 0.31 states per eV and atom, with root-mean-square velocities of 3.92 and 3.76 × 10⁵ m/s. With one relaxation time, the current's spin polarisation is 2%, in favour of the minority spin.", "The remaining notes are on the crystal's structure and ground state.", "The magnetic order is undecided, since a rougher run with opposed spins, which are slight within the atomic spheres, ended near or below parallel spins and wasn't followed up. DFT often gives a metal weak moments that the real one lacks, so this one's may not be real."]}, "run_times": {"this_property": ["r²SCAN single point with band energies, 5 runs (8 atoms, 900 k-points, spin-polarised): from 19 s (bands at 72 k-points) to 52 s (bands at 320 k-points) on 16 vCPUs (AMD EPYC), summing to 2.8 min.", "BoltzTraP2, band interpolation and Boltzmann transport, 3 runs (8 atoms): from 7 s (9 bands, 132 irreducible k-points) to 8 s (10 bands, 72 irreducible k-points) on 4 vCPUs (Intel Xeon), summing to 22 s.", "Together these used 47 vCPU-minutes."]}}